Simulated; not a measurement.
{"formula": "La2Cu4ZnGa3", "space_group": "P-4m2", "property": "Bader charges", "method": {"name": "r²SCAN, with Bader's analysis of the density", "program": "our DFT code", "known_error": "In our tests on over 100 crystals, our DFT code's and VASP's mean charges of an element differed by 0.01 e in the median, and by about 0.3 e at most, in perchlorates, where our DFT code's match a calculation with all the electrons."}, "notes": ["Sites are numbered by element in the order of the structure's list, and are given only where an element's atoms differ by 0.05 e or more.", "A Bader charge is not an oxidation state: in a salt it's usually smaller, and in an alloy it also counts how the atoms share the space.", "Our own script averages the atoms' charges, and gives any maximum of the density on a bond between two like atoms of a non-metal or metalloid to those atoms.", "Electrons between the atoms, as in an electride, count as an atom's unless the density has a maximum there."], "values": {"mean_charges_e": {"La": 1.53, "Cu": -0.52, "Zn": -0.1, "Ga": -0.29}, "charges_of_unlike_sites_e": {"Cu1": -0.44, "Cu2": -0.44, "Cu3": -0.6, "Ga1": -0.22, "Ga2": -0.32}, "mean_basin_volumes_Å3": {"La": 22.0, "Cu": 16.8, "Zn": 16.4, "Ga": 18.3}}, "structure": {"cell": {"a": 4.315, "c": 9.817}, "sites": [["La", "2g", 0, 0.5, 0.2446], ["Cu", "1a", 0, 0, 0], ["Cu", "1b", 0.5, 0.5, 0], ["Cu", "2g", 0, 0.5, 0.6254], ["Zn", "1c", 0.5, 0.5, 0.5], ["Ga", "1d", 0, 0, 0.5], ["Ga", "2g", 0, 0.5, 0.8733]], "relaxed_in": "r²SCAN", "starting_structure": "a calculated one from the Alexandria database"}, "ground_state": {"method": "r²SCAN", "program": "our DFT code", "energy_above_hull_meV_per_atom": 25, "magnetic_order": "none"}, "run_times": {"this_property": ["Our DFT code, r²SCAN single point with Bader charges (10 atoms, 486 k-points): 56 s on 4 vCPUs (AMD EPYC)."]}}